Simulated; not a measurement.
{"formula": "La5In2Ge2", "space_group": "Cmce", "property": "magnetic ground state among collinear orders", "method": {"name": "r²SCAN", "program": "dft", "known_error": "On metals with no moment on V to Ni or in an f shell in our tests, it told rightly whether a magnet has a net moment or is an antiferromagnet in 4 of 7, gave moments to 7 of 18 that have no magnetic order, and made weak magnets' moments several times too large. Its competing phases and elements may have used any of our builds. Put on one zero, their energies agreed within 0.13 meV per atom in nine of ten, but about one magnetic run in fifty ended in another state."}, "notes": ["The moments are spins alone, and a site's is that within a sphere whose radius is about 0.4 of its atom's shortest bond.", "A label such as La1 counts that element's sites, in the structure's order."], "caution": "Some of these results are doubtful; see the notes after them.", "values": {"magnetic_order": "antiferromagnetic", "kind_of_order_is_decided_in_this_method": false, "net_moment_μB_per_formula_unit": 0.0, "site_moments_μB": {"La1": [0.11, -0.11], "La2": [0.03, -0.03]}, "list_of_orders": [{"order": "spins opposed in none of the La1–La1 pairs at 5.81 Å and all at 9.22 Å (0.2 μB on La)", "energy_meV_per_magnetic_atom": -3.0}, {"order": "the ground state's order (spins opposed in half of the La1–La1 pairs at 5.81 Å and none at 9.22 Å)", "energy_meV_per_magnetic_atom": -0.9}, {"order": "parallel spins", "energy_meV_per_magnetic_atom": 0}, {"order": "spins opposed in half of the La1–La1 pairs at 5.81 Å and all at 9.22 Å (0.2 μB on La)", "energy_meV_per_magnetic_atom": 0.2}]}, "structure": {"cell": {"a": 16.561, "b": 8.162, "c": 8.283}, "sites": [["La", "4a", 0, 0, 0], ["La", "16g", 0.1282, 0.1849, 0.3227], ["In", "8d", 0.2167, 0, 0], ["Ge", "8f", 0, 0.1176, 0.6219]], "relaxed_in": "r²SCAN", "starting_structure": "a calculated one from the Alexandria database"}, "ground_state": {"method": "r²SCAN", "program": "dft", "energy_above_hull_meV_per_atom": 90}, "notes_on_the_results": {"notes": ["By their coarse meshes of k-points, the list's energies can be several meV off.", "The magnetic order is undecided, since the lowest states are too close to rank with confidence. One of them has a net moment of 1.1 μB per formula unit, and the values are for another. Spins are opposed in half of the La1–La1 pairs at 5.81 Å and in none at 8.16 Å. The spins form (001) layers 4.1 Å apart, two up and two down. DFT often gives a metal weak moments that the real one lacks, so this one's may not be real.", "This is the lowest state found from eight collinear starts. The list's distances and energies, per magnetic atom, are from rougher runs with fewer k-points, on the structure relaxed from parallel spins. With the two compared states relaxed and with the full k-points, this state lies 3.4 meV per magnetic atom below parallel spins. Most of the moment lies outside the spheres of the atoms that count as magnetic, so these energies aren't couplings between those atoms' spins. The order that is lowest in the list ends 3.2 meV per magnetic atom above this one. The list leaves out further states, from +8.5 up. The atoms that count as magnetic here are 1/5 of the La."]}}